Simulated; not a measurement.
{"formula": "Mn(SeO3)2", "space_group": "P2_1/c", "property": "dielectric response", "method": {"name": "r²SCAN+U (U = 1.7 eV on Mn) finite displacements for the vibrations and the Born charges, by forces and Berry phases, and HSE06 perturbation theory for the electronic permittivity, at 0 K, in its magnetic order", "program": "dft", "known_error": "In our tests of this method on magnetic insulators in which HSE06 gave a value, most of them with a U, the electronic permittivity was typically 5% from the measured one (12 crystals, whose mean errors reached 10%), and the static one typically 7% (15, many measured at room temperature, whose mean errors reached 21%)."}, "notes": ["Perturbation theory here doesn't take r²SCAN with spin, so the electronic permittivity is HSE06's, on the same structure.", "The indices and the reflectance, at normal incidence, hold well below the gap and above the vibrations, and the polarisability is by Clausius and Mossotti's relation. A single permittivity is a mean over directions, and the single index and the reflectance follow from the mean electronic permittivity. The principal indices are listed lowest first, and the birefringence is their spread.", "Tensors have x along a and y in the plane of a and b, and a Born tensor is that of the atom at its site's listed position, with a row for each direction of the field. An element's sites are numbered in the structure's order.", "The listed frequencies are harmonic, at Γ and transverse, with each degenerate set given once. Stability away from Γ wasn't calculated.", "The remaining notes are on the crystal's structure and ground state.", "In our tests on oxides, the gap in r²SCAN with a U missed measured ones by 0.5 eV on average, and was about as often too wide as too narrow.", "r²SCAN+U can choose the wrong magnetic order, or give one to a crystal that really has none."], "values": {"static_permittivity": 9.72, "electronic_permittivity": 4.31, "ionic_permittivity": 5.41, "refractive_index": 2.08, "principal_refractive_indices": [1.985, 2.034, 2.206], "birefringence": 0.221, "reflectance_below_the_gap": 0.123, "electronic_polarisability_Å3_per_formula_unit": 15.8, "static_permittivity_tensor": [[12.2, 0, 0.11], [0, 7.87, 0], [0.11, 0, 9.05]], "electronic_permittivity_tensor": [[4.86, 0, 0.05], [0, 3.94, 0], [0.05, 0, 4.14]], "born_charges_e": [{"site": "Mn", "mean": 4.6, "tensor": [[5.41, -0.58, 0.93], [-0.02, 3.92, 1.82], [-0.6, -0.71, 4.46]]}, {"site": "Se", "mean": 3.53, "tensor": [[4.34, 0.47, -0.59], [-0.53, 3.02, -1.67], [0.51, -1.85, 3.23]]}, {"site": "O1", "mean": -1.97, "tensor": [[-0.96, -0.14, -0.02], [-0.34, -2.65, -1.42], [-0.16, -2.11, -2.29]]}, {"site": "O2", "mean": -1.88, "tensor": [[-3.02, -0.51, -1.45], [-1.02, -1.2, -0.65], [-1.02, -0.45, -1.44]]}, {"site": "O3", "mean": -1.98, "tensor": [[-3.06, -0.74, 1.6], [-0.9, -1.13, 0.73], [0.97, 0.4, -1.74]]}], "infrared_active_frequencies_cm-1": [95, 137, 144, 166, 209, 234, 237, 243, 258, 280, 330, 335, 341, 365, 378, 508, 513, 520, 533, 598, 599, 624, 627, 658, 659, 818, 824], "permittivity_that_each_adds": [0.0, 0.04, 0.09, 0.16, 0.0, 0.43, 0.01, 0.01, 0.19, 0.14, 0.03, 0.0, 0.73, 0.64, 0.02, 0.31, 0.25, 0.39, 0.13, 0.09, 0.51, 0.1, 0.54, 0.24, 0.34, 0.0, 0.0], "other_optical_frequencies_cm-1": [78, 129, 133, 160, 163, 176, 212, 217, 256, 298, 336, 367, 458, 464, 468, 483, 547, 560, 681, 685, 700, 783, 827, 828], "highest_polar_longitudinal_frequency_cm-1": 824}, "structure": {"cell": {"a": 5.074, "b": 6.812, "c": 8.817, "beta": 124.28}, "sites": [["Mn", "2a", 0, 0, 0], ["Se", "4e", 0.3126, 0.1733, 0.7989], ["O", "4e", 0.1946, 0.0863, 0.2451], ["O", "4e", 0.2866, 0.7172, 0.5862], ["O", "4e", 0.2922, 0.1603, 0.9881]], "relaxed_in": "r²SCAN+U (U = 1.7 eV on Mn)", "starting_structure": "a calculated one from the Materials Project"}, "ground_state": {"method": "r²SCAN+U", "program": "dft", "energy_above_hull_meV_per_atom": 0, "magnetic_order": "ferromagnetic"}, "notes_on_the_results": {"notes": ["Of the 5.41 that the ions add to the mean permittivity, 0.73 comes from the vibration at 341 cm⁻¹ (kinetic energy 62% O and 33% Mn), 0.64 from that at 365 cm⁻¹ (57% Mn and 36% O) and 0.54 from that at 627 cm⁻¹ (77% O and 13% Se). The lowest vibration that adds 0.1 or more is at 166 cm⁻¹ (58% O, 32% Mn and 10% Se), and adds 0.16. The polar vibrations' mean frequency, weighted by what each adds and taken over inverse squares, is 352 cm⁻¹. That leaves out those under 144 cm⁻¹, which together add only 0.04.", "The lowest optical vibration's kinetic energy is 61% Se and 39% O, and the highest one's 92% O.", "The structure's symmetry forbids piezoelectricity.", "For comparison, the crystal was relaxed again and calculated wholly in PBEsol, with a U of 3.9 eV on Mn. Its volume there is 1.8% smaller. That gives a mean electronic permittivity of 5.28 and a static one of 10.9, with the lowest vibration at 76 cm⁻¹. That relaxation, and any run in PBEsol with phonons or Berry phases, count in this record's times, but not in its values."]}, "run_times": {"this_property": ["r²SCAN+U finite-difference Γ-point phonons with their ground state (18 atoms, 60 k-points, spin-polarised): 7.4 min on 16 vCPUs (AMD EPYC).", "r²SCAN+U single point with Berry-phase polarisation, 28 runs (18 atoms, 120 k-points, spin-polarised): 59 s to 2.9 min each on 16 vCPUs, summing to 49 min.", "HSE06 single point (18 atoms, 24 k-points, spin-polarised): 79 s on 16 vCPUs (Intel Xeon).", "HSE06 DFPT permittivity and Born charges with their ground state (18 atoms, 24 k-points, spin-polarised): 14 min on 32 vCPUs (AMD EPYC).", "PBEsol+U single point (18 atoms, 40 k-points, spin-polarised): 15 s on 4 vCPUs (AMD EPYC).", "PBEsol+U single point (18 atoms, 160 k-points, spin-polarised): 9 s on 16 vCPUs (AMD EPYC).", "PBEsol+U relaxation (18 atoms, 40 k-points, spin-polarised, 7 steps): 13 s on 16 vCPUs (AMD EPYC).", "PBEsol+U single point with band energies, 2 runs (18 atoms, 160 k-points, spin-polarised): 14 s (bands at 37 k-points) and 19 s (bands at 92 k-points) on 16 vCPUs (AMD EPYC).", "PBEsol+U DFPT Γ-point phonons, permittivity and Born charges with their ground state (18 atoms, 60 k-points, 360-point k-mesh for the field's response in a reduced basis, spin-polarised): 14 min on 16 vCPUs (AMD EPYC).", "Together these used 27 vCPU-hours."]}}